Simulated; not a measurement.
{"subject": "β-Ga₂O₃ with In on 4.17% of the Ga sites (1.6×10²¹ cm⁻³)", "series": ["Dopants on 4.17% of the Ga sites of β-Ga₂O₃ (1.6×10²¹ cm⁻³)", "In on Ga in β-Ga₂O₃"], "host": {"name": "β-Ga₂O₃", "space_group": "C2/m", "conventional_vectors_ang": {"a": [12.256, 0.0, 0.005], "b": [0.0, 3.04, 0.0], "c": [-1.389, 0.0, 5.641]}, "about": "Its lattice was relaxed beforehand in our DFT code, with r²SCAN.", "conduction_edge_at": "Γ", "valence_edge_at": "a point 0.70 Å⁻¹ from Γ"}, "cell": {"about": "One neutral dopant in a periodic cell with the undoped lattice, so the dopants form an ordered array, all of them substitutional, with no pairs, clusters or compensating defects. It doesn't show whether so much can be dissolved, or how much of it would be active in a real sample. In particular, one neutral dopant can't form a negative DX centre by taking another's electron.", "formula": "Ga23O36In", "nearest_dopants_apart_ang": 8.7, "vectors_ang": [[4.74, 4.56, 5.643], [-4.74, 4.56, -5.643], [-7.517, 4.56, 5.638]]}, "structure": {"method": "r²SCAN in VASP 6.6.1 (our patched build), on a k-mesh of 3×3×3, through Γ, with our own optimiser. PBEsol first relaxed 12 starts with no symmetry in a cell of 60 atoms: the dopant on each of the 2 distinct sites, and on the best one or two, with its neighbours moved out or in, with a bond broken in either of two ways, and shaken. r²SCAN then relaxed the lowest few there, each with the symmetry that it nearly had, and the best once more with no symmetry and a bond stretched. A form with less symmetry is taken only if it's lower by about 0.03 eV. In r²SCAN, a dopant whose valence differs from the replaced atom's began with a moment, and unless one is given lost it, or was lower without it. A hybrid's own relaxation, which wasn't run, might trap a carrier that this leaves free.", "site": "Ga 4i, beside 6 O", "point_group": "m", "keeps_the_site's_symmetry": true, "dopant's_move_ang": 0.05, "bonds_ang": ["O 2.064", "O 2.088", "O 2.088", "O 2.147", "O 2.189", "O 2.189"], "the_replaced_atom's_bonds_ang": ["O 1.938", "O 1.945", "O 1.945", "O 2.012", "O 2.073", "O 2.073"], "atoms_near_the_dopant_ang": ["In 0.000 0.000 0.000", "O 2.040 0.000 0.314", "O -0.451 1.661 1.182", "O -0.451 -1.661 1.182", "O -1.998 0.000 -0.787", "O 0.149 1.609 -1.478", "O 0.149 -1.608 -1.478", "Ga -0.012 3.073 -0.051", "Ga -0.012 -3.072 -0.051", "Ga -1.742 1.525 -2.146", "Ga -1.742 -1.525 -2.146", "O 1.079 0.000 3.114", "Ga 0.094 1.544 2.920", "Ga 0.094 -1.544 2.920", "Ga -3.283 0.000 0.562", "Ga 2.959 -1.548 0.587", "Ga 2.959 1.548 0.587", "O 2.455 0.000 -2.455", "Ga 1.488 1.535 -2.771", "Ga 1.488 -1.535 -2.771", "O -1.349 0.000 -3.297", "O 1.908 -3.035 0.294", "O 1.908 3.035 0.294", "O -2.751 0.000 2.323", "O -1.923 3.057 -0.748", "O -1.923 -3.057 -0.749"], "other_forms": [{"energy_over_it_eV": 0.65, "site": "Ga 4i, beside 4 O", "point_group": "m", "keeps_the_site's_symmetry": true, "dopant's_move_ang": 0.05, "bonds_ang": ["O 1.983", "O 2.005", "O 2.005", "O 2.014"]}]}, "lattice_strain": {"method": "r²SCAN in VASP 6.6.1 (our patched build): the doped cell's stress, less the undoped cell's and corrected for the plane waves' cutoff and the forces left on its atoms, over the host's stiffness. This is the strain that would free the cell, to first order, averaged over the dopant's orientations. It includes the free carriers' own effect. The bands below are at the undoped lattice, and the gap's further change is the undoped host's under this strain, in r²SCAN.", "known_error": "Against measured lattices, for 17 dopants in Si, Ge, diamond, GaAs, GaSb and two oxides, the median error in the strain over the dopants' density was 0.25 Å³, or 9%, with every sign right, which passed our check. In those oxides, Nb's in SrTiO₃ was 1% too large, and Sn's in In₂O₃ 37% too small. It has no layered host.", "mean_linear_strain_percent": 0.45, "by_axis_percent": {"along a": 0.513, "along b": 0.554, "normal to a and b": 0.283}, "linear_strain_over_the_dopants'_density_ang3": 2.84, "gap's_further_change_eV": -0.106}, "bands": {"method": "Each method is a self-consistent run in VASP 6.6.1 (our patched build) on the structure above, with a Gaussian smearing of 0.08 eV and no spin–orbit coupling. Our own script unfolds its orbitals by projecting them on the host's Bloch states. A doped cell's band edge is where most of the weight of the host's edge state has gone, so the dopant's own states may lie in the gap beyond it. Where the dopant splits degenerate states, an edge or valley is the mean of those that fold onto one k-point of the cell. Changes are from the same cell with no dopant, and an edge's own shift is against the mean potential at the cores of the host's atoms beyond the dopant's neighbours. A share on an atom is that of the weight within all the atoms' spheres. Carriers count as free where over half of their orbital (or 35%, if that gives a whole number of them) lies on the host's few states nearest the edge, or nearly all on its nearest dozen, and the edge itself holds some. Two filled orbitals that share one such state evenly count as one. The plane waves reach 430 eV, with the PAW files Ga_d_GW, In_d_GW and O_GW. The array folds host states near the conduction edge onto each other, and the dopant's self-consistent potential mixes them. The scattering potential is the root-mean-square matrix element between those that first become nearly level, about 1.21 eV from the edge and 0.67 Å⁻¹ apart, times the cell's volume. Where a second band is nearly level at the same wavevector, the mean includes the element with it too, which may be zero by symmetry. In the Born approximation the rate of scattering between them goes as its square. It isn't a mobility, and says nothing of scattering between other states. It's left out where the dopant mixes them strongly with further levels.", "known_error": "For 11 isovalent dopants in tetrahedral hosts and In₂O₃, HSE06's change of gap, with the lattice free, always had the measured sign, and a median error of 0.02 eV, or 18% (15 to 34% in the meta-GGAs). It missed our check on the differences between one host's dopants. In our tests on F in ZnO and Al in Si, a cutoff of 620 eV with finer grids moved the meta-GGAs' change of gap, Fermi level and mass by at most 1%. For Al in 54 atoms of Si, a finer k-mesh moved HSE06's by 3%, 1% and under 1%. The array's shape matters. For 147 dopants in two shapes of cell, scaled to one concentration, r²SCAN's change of gap differed by a median of 0.012 eV (28% of it), and for one in ten by over 0.04 eV, or more than its own size. ", "HSE06, a screened hybrid": {"k_mesh": "2×2×2, shifted off Γ", "spin": "It was run without spin.", "outcome": "It gives no free carriers.", "undoped_gap_eV": 4.149, "gap_change_eV": 0.024, "conduction_edge": {"shift_eV": 0.012, "weight_kept_percent": 99, "on_the_dopant_percent": 3.2}, "valence_edge": {"shift_eV": -0.011, "weight_kept_percent": 97, "on_the_dopant_percent": 0.5}, "gap_between_the_cell's_filled_and_empty_bands_at_the_k_points_run_eV": 4.172, "conduction_band_at_the_level_that_one_electron_for_each_dopant_would_reach": {"slope_over_the_undoped_band's": 1.0, "with_only_the_seven_nearest_put_down_to_the_array": 1.0, "with_the_array's_own_slowing": 1.0, "weight_kept_percent": 99, "on_the_dopant_percent": 2.9, "mostly_in_its_shell": "s", "on_the_replaced_atom_when_undoped_percent": 2.1}, "scattering_potential_for_electrons_eV_ang3": 5.0}, "r²SCAN, a meta-GGA": {"k_mesh": "4×4×4, shifted off Γ", "spin": "It was run without spin.", "outcome": "It gives no free carriers.", "undoped_gap_eV": 2.964, "gap_change_eV": 0.029, "conduction_edge": {"shift_eV": 0.017, "weight_kept_percent": 99, "on_the_dopant_percent": 3.6}, "valence_edge": {"shift_eV": -0.012, "weight_kept_percent": 97, "on_the_dopant_percent": 0.4}, "gap_between_the_cell's_filled_and_empty_bands_at_the_k_points_run_eV": 2.993, "conduction_band_at_the_level_that_one_electron_for_each_dopant_would_reach": {"slope_over_the_undoped_band's": 1.0, "with_only_the_seven_nearest_put_down_to_the_array": 1.0, "with_the_array's_own_slowing": 1.0, "weight_kept_percent": 99, "on_the_dopant_percent": 3.1, "mostly_in_its_shell": "s", "on_the_replaced_atom_when_undoped_percent": 2.0}, "scattering_potential_for_electrons_eV_ang3": 3.0}, "TASK, a meta-GGA made for band gaps": {"k_mesh": "4×4×4, shifted off Γ", "spin": "It was run without spin.", "outcome": "It gives no free carriers.", "undoped_gap_eV": 4.058, "gap_change_eV": 0.026, "conduction_edge": {"shift_eV": 0.011, "weight_kept_percent": 99, "on_the_dopant_percent": 2.9}, "valence_edge": {"shift_eV": -0.015, "weight_kept_percent": 97, "on_the_dopant_percent": 0.5}, "gap_between_the_cell's_filled_and_empty_bands_at_the_k_points_run_eV": 4.082, "conduction_band_at_the_level_that_one_electron_for_each_dopant_would_reach": {"slope_over_the_undoped_band's": 1.0, "with_only_the_seven_nearest_put_down_to_the_array": 1.0, "with_the_array's_own_slowing": 1.0, "weight_kept_percent": 99, "on_the_dopant_percent": 2.6, "mostly_in_its_shell": "s", "on_the_replaced_atom_when_undoped_percent": 2.1}, "scattering_potential_for_electrons_eV_ang3": 4.0}, "LAK, a meta-GGA made for gaps and bonding": {"k_mesh": "4×4×4, shifted off Γ", "spin": "It was run without spin.", "outcome": "It gives no free carriers.", "undoped_gap_eV": 3.243, "gap_change_eV": 0.034, "conduction_edge": {"shift_eV": 0.021, "weight_kept_percent": 99, "on_the_dopant_percent": 3.5}, "valence_edge": {"shift_eV": -0.013, "weight_kept_percent": 97, "on_the_dopant_percent": 0.4}, "gap_between_the_cell's_filled_and_empty_bands_at_the_k_points_run_eV": 3.277, "conduction_band_at_the_level_that_one_electron_for_each_dopant_would_reach": {"slope_over_the_undoped_band's": 1.0, "with_only_the_seven_nearest_put_down_to_the_array": 1.0, "with_the_array's_own_slowing": 1.0, "weight_kept_percent": 99, "on_the_dopant_percent": 3.0, "mostly_in_its_shell": "s", "on_the_replaced_atom_when_undoped_percent": 2.1}, "scattering_potential_for_electrons_eV_ang3": 3.0}, "agreement": "The methods agree on the number of free carriers. At the undoped lattice the gap widens in HSE06, r²SCAN, TASK and LAK."}, "run_times": ["PBEsol relaxation of a doped cell in VASP, 12 runs (60 atoms): 200 to 952 s each on 8 vCPUs (AMD EPYC, Intel Xeon).", "r²SCAN relaxation of a doped cell in VASP, 3 runs (60 atoms): 1,214 to 2,315 s each on 32 vCPUs (AMD EPYC).", "r²SCAN stress of the doped cell in VASP (60 atoms): 1,068 s on 32 vCPUs (AMD EPYC).", "r²SCAN stress of the undoped cell in VASP (60 atoms): 1,383 s on 32 vCPUs (AMD EPYC).", "r²SCAN bands of the doped cell in VASP (60 atoms): 883 s on 32 vCPUs (AMD EPYC).", "r²SCAN bands of the undoped cell in VASP (60 atoms): 1,016 s on 32 vCPUs (AMD EPYC).", "TASK bands of the doped cell in VASP (60 atoms): 2,224 s on 32 vCPUs (AMD EPYC).", "TASK bands of the undoped cell in VASP (60 atoms): 1,125 s on 32 vCPUs (AMD EPYC).", "LAK bands of the doped cell in VASP (60 atoms): 1,457 s on 32 vCPUs (AMD EPYC).", "LAK bands of the undoped cell in VASP (60 atoms): 1,066 s on 32 vCPUs (AMD EPYC).", "HSE06 bands of the doped cell in VASP (60 atoms): 6,152 s on 32 vCPUs (AMD EPYC).", "HSE06 bands of the undoped cell in VASP (60 atoms): 4,177 s on 32 vCPUs (AMD EPYC)."]}